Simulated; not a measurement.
{"formula": "Zr3Ni4Si2", "space_group": "P-62m", "property": "plasma frequency and Fermi velocity", "method": {"name": "r²SCAN", "program": "The DFT code and BoltzTraP2 26.3.1", "known_error": "In our tests on 28 metals, its plasma frequencies missed the measured ones by 13% in the median and were mostly too high, most of all in the magnets Fe and FeSn, at 1.7 and 2.6 times the measured."}, "notes": ["BoltzTraP2 interpolated the bands from 351 irreducible k-points. The sums over the Fermi surface are at 300 K, without spin–orbit coupling. The plasma frequency is Drude's, unscreened. All electrons are taken to have one mean free path λ, which isn't calculated. Correlations that make electrons heavier are left out."], "values": {"plasma_frequency_eV": 3.15, "rms_fermi_velocity_1e5_m_per_s": 2.51, "resistivity_times_mean_free_path_1e-16_ohm_m2": 13.2, "lowest_plasma_frequency_eV": 2.16, "highest_plasma_frequency_eV": 4.52, "resistivity_times_mean_free_path_along_best_axis_1e-16_ohm_m2": 6.35, "resistivity_times_mean_free_path_along_worst_axis_1e-16_ohm_m2": 28.6}, "structure": {"cell": {"a": 6.321, "c": 3.83}, "sites": [["Zr", "3f", 0.3928, 0, 0], ["Ni", "1a", 0, 0, 0], ["Ni", "3g", 0.7558, 0, 0.5], ["Si", "2d", "1/3", "2/3", 0.5]], "relaxed_in": "r²SCAN", "starting_structure": "a calculated one from the Alexandria database"}, "ground_state": {"method": "r²SCAN", "program": "dft", "energy_above_hull_meV_per_atom": 72, "magnetic_order": "none"}, "notes_on_the_results": {"notes": ["The plasma frequency is 2.16 eV in the ab plane and 4.52 along c, with a root mean square of 3.15. On their own k-mesh, these sums have 0.89 states per eV and atom at the Fermi level.", "The resistivity times λ is 28.6 × 10⁻¹⁶ Ω m² in the ab plane and 6.35 along c, with a harmonic mean of 13.2."]}, "run_times": {"this_property": ["r²SCAN single point with band energies, 2 runs (9 atoms, 490 k-points): 15 s (bands at 70 k-points) and 25 s (bands at 144 k-points) on 4 vCPUs (AMD EPYC).", "r²SCAN single point with band energies, 3 runs (9 atoms, 490 k-points): from 16 s (bands at 351 k-points) to 23 s (bands at 320 k-points) on 16 vCPUs (AMD EPYC), summing to 55 s.", "BoltzTraP2, band interpolation and Boltzmann transport, 3 runs (9 atoms, 6 bands): from 4 s (144 irreducible k-points) to 5 s (351 irreducible k-points) on 4 vCPUs (AMD EPYC), summing to 14 s.", "Together these used 18 vCPU-minutes."]}}